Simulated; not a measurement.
{"formula": "Rb2NaEuF6", "space_group": "I4/m", "property": "magnetic ground state among collinear orders", "method": {"name": "r²SCAN", "program": "dft", "known_error": "On compounds whose moments are Eu's in our tests, it told rightly whether a magnet has a net moment or is an antiferromagnet in 40 of 65, gave a net moment to 25 of the 51 antiferromagnets, and gave moments to all 6 that have no magnetic order. Its competing phases and elements may have used any of our builds. Put on one zero, their energies agreed within 0.13 meV per atom in nine of ten, but about one magnetic run in fifty ended in another state."}, "notes": ["The moments are spins alone, and a site's is that within a sphere whose radius is about 0.4 of its atom's shortest bond.", "r²SCAN puts Eu's filled 4f levels too high, which narrows the gap of a compound of divalent Eu or closes it, and its volume can be 5% too small. It also binds trivalent Eu too weakly, by about 0.6 eV for each Eu atom beyond its usual error, in our test against measurement.", "Beside the open 4f shell of trivalent Ce, Eu or Yb, the gap in r²SCAN usually opens at the 4f levels, and was 4 to 8 times too narrow in our tests on five oxides."], "caution": "Some of these results are doubtful; see the notes after them.", "structure": {"cell": {"a": 6.253, "c": 9.046}, "sites": [["Rb", "4d", 0, 0.5, 0.25], ["Na", "2a", 0, 0, 0], ["Eu", "2b", 0, 0, 0.5], ["F", "4e", 0, 0, 0.2529], ["F", "8h", 0.2105, 0.2967, 0]], "relaxed_in": "r²SCAN", "starting_structure": "a calculated one, made by putting other elements into a structure from the Materials Project or the Crystallography Open Database and relaxing it with the learned potential PET-OMat"}, "values": {"magnetic_order": "ferromagnetic", "kind_of_order_is_decided_in_this_method": false, "net_moment_μB_per_formula_unit": 6.0, "magnetisation_T": 0.4, "site_moments_μB": {"Eu": 5.86}, "list_of_orders_from_another_structure_or_filling": [{"order": "parallel spins", "energy_meV_per_magnetic_atom": 0}, {"order": "spins opposed in all of the Eu–Eu pairs at 6.22 Å, all at 6.28 Å and none at 6.32 Å", "energy_meV_per_magnetic_atom": 0.0}, {"order": "spins opposed in none of the Eu–Eu pairs at 6.22 Å, all at 6.28 Å and half at 6.32 Å", "energy_meV_per_magnetic_atom": 0.0}, {"order": "spins opposed in all of the Eu–Eu pairs at 6.22 Å, all at 6.28 Å and all at 6.32 Å", "energy_meV_per_magnetic_atom": 0.1}]}, "ground_state": {"method": "r²SCAN", "program": "dft", "energy_above_hull_meV_per_atom": 25}, "notes_on_the_results": {"notes": ["By their coarse meshes of k-points, the list's energies can be several meV off.", "The runs in the list of orders had another structure, spin state or filling of the orbitals than the ground state, so their energies don't measure the coupling of its spins.", "The lowest orders that were compared lie within 1 meV per magnetic atom of each other, so in this method the crystal would order only below about 10 K, if at all, unless other pairs of spins couple more strongly.", "Its Eu has a moment of about 6 μB, which marks it as trivalent, or nearly so. The real trivalent ion has no moment in its ground state, since its orbital moment, which is left out here, cancels its spin. r²SCAN also puts its one empty majority-spin 4f level at or just above the Fermi level, which closes any real gap or makes it far too narrow.", "The magnetic order is undecided, since the lowest states are too close to rank with confidence. One of them has opposed spins and no net moment, and the values are for another.", "This is the lowest state found from 11 collinear starts. The list's distances and energies, per Eu, are from rougher runs with fewer k-points, on one structure close to the final one. With the two compared states relaxed and with the full k-points, the best other state lies within 0.1 meV per Eu of it. The list leaves out further states, from +0.1 up.", "Parallel spins gain 224 meV per Eu on leaving the crystal's symmetry, under which the electrons share a degenerate level's orbitals equally. That comes from filling some of those orbitals rather than others, together with the distortion, and mostly from the filling if the atoms hardly move.", "Spin–orbit coupling, which the search of orders leaves out, splits an f shell's levels by itself, so the real crystal may gain nothing by distorting.", "A distortion to a lower symmetry strains the crystal by up to 0.5% and shifts atoms by up to 0.02 Å, which is averaged out in the structure that is given."]}}